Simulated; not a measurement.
{"material": "amorphous SiO₂/largely crystalline HfO₂ with an oxide layer of Tb, at 10.9×10¹⁴ cations/cm²", "family": "thinner and thicker dipole layers between amorphous silica and largely crystalline hafnia", "design": {"dopant": "Tb", "codopant": null, "share": 50, "cations": 12}, "added_cations_1e14_per_cm2": {"Tb": 10.88}, "method": "Learned potentials made this structure. NEP89 quenched the two films, and PET-MAD relaxed them, and then, with every mass set to 25 u, melted the middle of the stack at 5000 K, held it at 3200 K for 4.5 ps, cooled it to 1400 K in 9 ps and then to 100 K, and relaxed it. r²SCAN in our DFT code at 500 eV (PAW, Γ point, dipole correction) then relaxed it for up to 12 steps, towards 0.12 eV/Å. Atoms tagged 0 stayed where the potentials put them, and those tagged 2 moved as one body. The undoped stacks' and crystalline oxides' values were calculated beforehand in our DFT code, with the same PAW files. A threshold shift is the vacuum step of a blank, which is the same stack with a layer of HfO₂, less this stack's. The learned potential is poor for open 4f shells, so it melted Y in place of Tb, and only the DFT relaxation tells the two apart. There Tb is trivalent, with its 4f electrons held in the core, so their levels are left out of the gap. The blank's layer has as many cations as this one. What HSE06 adds to the blank is taken from a blank with eight. No cell was tested for whether bonds still join the silica to the hafnia.", "check_against_measurements": "At this dose the method failed its check. With La, Al and Y, mean shifts from the blank were 0.37 V off, where predicting no shift gives 0.29, though the three came out in the measured order. From the stack with no layer, which wasn't the check's zero, they were 0.20 V off. The measured values were interpolated or scaled from other doses, and the other elements and quantities are unchecked at this one. No measured shift was compared for Tb.", "limits": "There is no silicon channel, gate metal or fixed charge, and the layer was put at the interface by hand. The potentials have no explicit long-range electrostatics. PET-MAD's energies favour large dipoles more than r²SCAN's do, so it probably exaggerates differences between layers. The slab's free faces can set its gap. The melt's height is fixed by an assumed volume for each oxide, which the added thickness mostly repeats.", "note": "This is one small glass. Its step scatters from glass to glass by 0.6 to 1.2 V, depending on the layer, so only the mean of many is a prediction. A state's shares are as our DFT code divides it among the atoms, and another division would give other shares.", "caution": "Some of these results are doubtful; see the notes after them.", "zero_of_the_shifts": "The blank only adds HfO₂ to HfO₂, which should shift nothing, yet its vacuum step lies 0.41 ± 0.05 V from that of the stack with no layer, for an unknown cause. So the zero of these shifts is unsure by about that much, and those from the blank were mostly more negative than the measured ones.", "threshold_shift_of_all_cells_V": {"mean": -0.633, "standard_error": 0.089, "cells": 128, "mean_from_the_stack_with_no_layer": -0.223}, "r2SCAN": {"vacuum_step_hafnia_less_silica_eV": -0.544, "slab_gap_eV": 4.091, "highest_filled_state_shares": {"O": 0.96, "Si": 0.0, "Hf": 0.04, "Tb": 0.0}, "lowest_empty_state_shares": {"O": 0.5, "Si": 0.03, "Hf": 0.38, "Tb": 0.09}, "threshold_shift_V": -1.502, "largest_force_left_eV_per_angstrom": 0.189, "dopants": {"Tb": {"effective_coordination_number": 5.45, "oxygen_bond_angstrom": 2.291, "share_of_its_oxygens_on_Si": 0.49, "share_of_its_oxygens_on_Hf": 0.53}}, "Si_O_Si_bridges": 38, "oxygens_on_one_Si": 20, "O_O_bonds": 0}, "structure_from_the_learned_potentials": {"cell_angstrom": [10.5, 10.5, 31.0], "elements": "O O O O Si O O Si O O O Si O O Si O O Si O O O O O O O O O O Si O Si O Si O O Si O Si O O O O Si O Si O O Si O O Si Si Si O O Si O O O O O Si Si O Si Si O Si Si Si O O O O O O O O O O Hf Hf Hf Hf Hf O Hf O O Hf Hf O O O O O O O O Hf O O O Hf Hf O Hf O O Hf Hf O Hf O O Hf O O O O O O Hf O O Hf Hf Hf O O Hf Hf Hf O Hf O O O O O O O O O Tb O Tb O O Tb O Tb Tb Tb O O O Tb O O O O Tb Tb O O O O Tb O O Tb O Tb", "tags": "010000101011000010001100101101100111011101101010101010001111111000110110212121212221211122121222221122121221111222212111122112112111222211111221111111111111111111111111111111", "positions_angstrom": [[1.927, 1.31, 7.852], [8.286, 9.962, 12.984], [3.949, 4.829, 6.081], [0.362, 1.265, 5.731], [1.901, 1.433, 6.219], [4.692, 8.739, 5.597], [3.09, 2.29, 20.88], [2.369, 4.428, 6.211], [2.627, 8.378, 17.286], [0.579, 6.617, 7.655], [0.919, 2.914, 12.483], [5.763, 4.416, 15.265], [9.398, 4.539, 7.432], [5.057, 4.369, 8.282], [8.849, 8.543, 6.277], [2.846, 0.21, 5.705], [3.62, 1.114, 12.08], [0.757, 1.27, 8.969], [10.086, 7.746, 5.556], [2.122, 8.178, 6.076], [9.219, 1.514, 11.52], [6.634, 5.463, 10.069], [7.41, 8.107, 5.644], [7.438, 3.297, 8.657], [5.581, 3.34, 10.833], [5.612, 6.641, 6.891], [5.316, 7.854, 9.674], [2.636, 9.207, 11.101], [5.364, 5.053, 6.851], [9.226, 3.981, 11.385], [3.924, 10.207, 11.35], [6.166, 9.104, 7.715], [8.04, 3.655, 7.18], [8.133, 0.986, 16.14], [1.081, 7.536, 12.467], [9.019, 8.444, 9.467], [9.86, 1.13, 8.164], [10.274, 2.746, 11.37], [4.755, 9.4, 12.508], [0.261, 5.203, 9.737], [2.357, 2.89, 5.658], [8.659, 9.86, 10.19], [6.432, 7.004, 10.482], [6.804, 4.389, 6.37], [2.226, 9.669, 16.379], [1.598, 4.3, 7.667], [5.997, 7.05, 12.06], [5.981, 8.136, 6.407], [0.072, 1.618, 15.059], [1.528, 5.65, 5.456], [7.203, 1.93, 15.152], [9.491, 1.085, 6.577], [6.142, 3.991, 9.472], [8.904, 10.156, 6.125], [3.611, 9.394, 7.903], [0.962, 7.053, 6.138], [6.398, 3.054, 16.098], [0.99, 10.346, 9.646], [0.142, 9.89, 11.999], [0.656, 2.48, 9.999], [8.035, 7.425, 10.309], [9.059, 10.444, 11.696], [5.001, 7.883, 13.114], [8.875, 8.168, 7.851], [4.966, 9.235, 8.794], [0.256, 5.11, 8.17], [3.599, 7.115, 13.284], [2.044, 6.707, 13.558], [3.306, 9.262, 6.303], [1.046, 9.226, 10.789], [4.794, 10.345, 9.969], [8.444, 2.309, 6.357], [2.505, 6.546, 25.482], [9.003, 5.666, 13.414], [2.501, 1.296, 25.485], [9.007, 7.389, 17.241], [6.003, 8.986, 25.54], [9.57, 10.353, 21.806], [4.25, 1.336, 23.53], [10.191, 4.836, 16.16], [9.504, 5.174, 24.01], [4.253, 2.589, 25.114], [0.754, 7.838, 25.112], [3.87, 4.898, 17.888], [7.752, 7.838, 25.112], [4.216, 10.35, 19.465], [0.712, 5.69, 20.981], [4.585, 7.866, 20.489], [7.752, 1.338, 23.53], [0.753, 2.588, 25.113], [0.614, 9.48, 20.804], [2.504, 8.986, 25.544], [3.335, 0.302, 16.769], [0.755, 4.06, 23.724], [0.749, 1.337, 23.528], [2.504, 3.737, 25.542], [9.502, 6.542, 25.482], [7.75, 6.588, 23.527], [1.083, 0.648, 19.802], [5.849, 6.292, 20.062], [6.001, 6.545, 25.482], [9.503, 3.734, 25.535], [2.466, 4.91, 21.928], [2.506, 10.424, 24.015], [8.874, 6.184, 15.382], [6.003, 1.296, 25.485], [6.003, 5.175, 24.011], [6.622, 9.181, 17.166], [9.051, 2.466, 21.247], [7.814, 4.06, 21.322], [4.289, 9.608, 21.281], [7.753, 9.311, 23.724], [6.003, 10.425, 24.014], [9.504, 8.982, 25.536], [6.004, 3.736, 25.539], [10.136, 1.282, 16.853], [4.251, 6.586, 23.525], [5.995, 4.996, 21.864], [4.547, 2.995, 18.224], [2.406, 10.03, 21.865], [6.524, 2.464, 20.771], [4.253, 4.059, 23.725], [4.253, 7.837, 25.112], [7.175, 7.762, 19.778], [1.955, 5.332, 17.824], [7.754, 2.589, 25.113], [8.119, 8.773, 18.466], [7.752, 0.828, 21.203], [4.253, 9.309, 23.726], [7.964, 2.729, 14.012], [0.166, 4.164, 18.125], [4.09, 3.808, 21.498], [9.505, 10.424, 24.012], [0.757, 9.311, 23.726], [2.504, 5.174, 24.012], [7.753, 4.061, 23.723], [10.206, 5.839, 19.2], [7.248, 4.707, 19.532], [7.73, 0.356, 19.282], [0.885, 3.833, 20.052], [6.053, 10.36, 21.882], [9.503, 1.292, 25.485], [0.752, 6.585, 23.528], [8.984, 8.108, 14.796], [1.01, 3.492, 14.622], [2.342, 9.65, 14.748], [0.631, 7.42, 18.01], [5.107, 6.508, 18.177], [0.611, 9.901, 16.671], [3.524, 3.398, 12.423], [1.264, 7.117, 14.921], [6.888, 2.596, 18.476], [3.891, 0.71, 14.41], [2.954, 1.533, 18.725], [6.058, 0.876, 14.653], [5.41, 4.063, 13.7], [5.683, 8.14, 14.514], [10.181, 6.03, 11.536], [1.976, 5.128, 13.177], [4.438, 4.896, 15.995], [7.029, 5.435, 15.322], [9.125, 2.792, 17.971], [0.265, 9.015, 14.111], [0.795, 2.145, 21.375], [3.02, 2.627, 14.329], [4.219, 4.973, 19.949], [1.224, 2.493, 17.412], [9.478, 5.178, 21.863], [7.268, 9.449, 14.975], [0.026, 8.06, 10.113], [10.018, 9.02, 19.16], [4.701, 8.69, 18.084], [1.279, 7.571, 20.462], [7.415, 4.203, 12.619]]}, "structure_after_r2SCAN": {"cell_angstrom": [10.5, 10.5, 31.0], "elements": "O O O O Si O O Si O O O Si O O Si O O Si O O O O O O O O O O Si O Si O Si O O Si O Si O O O O Si O Si O O Si O O Si Si Si O O Si O O O O O Si Si O Si Si O Si Si Si O O O O O O O O O O Hf Hf Hf Hf Hf O Hf O O Hf Hf O O O O O O O O Hf O O O Hf Hf O Hf O O Hf Hf O Hf O O Hf O O O O O O Hf O O Hf Hf Hf O O Hf Hf Hf O Hf O O O O O O O O O Tb O Tb O O Tb O Tb Tb Tb O O O Tb O O O O Tb Tb O O O O Tb O O Tb O Tb", "tags": "010000101011000010001100101101100111011101101010101010001111111000110110212121212221211122121222221122121221111222212111122112112111222211111221111111111111111111111111111111", "positions_angstrom": [[1.927, 1.31, 7.852], [8.3, 9.752, 12.946], [3.949, 4.829, 6.081], [0.362, 1.265, 5.731], [1.901, 1.433, 6.219], [4.692, 8.739, 5.597], [3.102, 1.595, 20.595], [2.369, 4.428, 6.211], [2.7, 7.75, 17.016], [0.579, 6.617, 7.655], [0.925, 2.388, 12.578], [5.727, 4.056, 15.134], [9.398, 4.539, 7.432], [5.057, 4.369, 8.282], [8.849, 8.543, 6.277], [2.846, 0.21, 5.705], [3.463, 0.91, 12.049], [0.757, 1.27, 8.969], [10.086, 7.746, 5.556], [2.122, 8.178, 6.076], [9.153, 1.395, 11.45], [6.54, 5.375, 10.142], [7.41, 8.107, 5.644], [7.438, 3.297, 8.657], [5.696, 3.084, 10.722], [5.612, 6.641, 6.891], [5.295, 7.81, 9.636], [2.537, 8.99, 10.967], [5.364, 5.053, 6.851], [9.407, 3.816, 11.437], [3.78, 10.031, 11.308], [6.166, 9.104, 7.715], [8.04, 3.655, 7.18], [7.95, 0.587, 16.141], [0.848, 7.183, 12.59], [8.934, 8.375, 9.46], [9.86, 1.13, 8.164], [10.343, 2.534, 11.419], [4.511, 9.173, 12.49], [0.173, 5.2, 9.726], [2.357, 2.89, 5.658], [8.565, 9.785, 10.164], [6.327, 6.927, 10.526], [6.804, 4.389, 6.37], [2.254, 9.052, 16.153], [1.598, 4.3, 7.667], [5.81, 6.98, 12.07], [5.981, 8.136, 6.407], [-0.125, 0.732, 14.997], [1.528, 5.65, 5.456], [7.191, 1.551, 15.022], [9.491, 1.085, 6.577], [6.124, 3.926, 9.446], [8.904, 10.156, 6.125], [3.611, 9.394, 7.903], [0.962, 7.053, 6.138], [6.375, 2.688, 15.93], [0.947, 10.308, 9.572], [0.113, 9.77, 11.926], [0.742, 2.422, 10.05], [7.951, 7.34, 10.304], [9.021, 10.315, 11.667], [4.706, 7.647, 13.119], [8.875, 8.168, 7.851], [4.966, 9.235, 8.794], [0.256, 5.11, 8.17], [3.373, 6.755, 13.236], [1.811, 6.337, 13.643], [3.306, 9.262, 6.303], [0.97, 9.164, 10.663], [4.754, 10.274, 10.011], [8.444, 2.309, 6.357], [2.447, 5.682, 25.187], [8.545, 5.363, 13.197], [2.442, 0.433, 25.19], [8.969, 6.776, 16.96], [5.944, 8.122, 25.245], [9.515, 9.499, 21.518], [4.192, 0.472, 23.235], [10.053, 4.33, 15.979], [9.445, 4.311, 23.715], [4.195, 1.725, 24.82], [0.696, 6.974, 24.817], [3.833, 4.268, 17.66], [7.693, 6.975, 24.817], [4.207, 9.727, 19.178], [0.669, 5.037, 20.773], [4.651, 7.249, 20.142], [7.694, 0.475, 23.235], [0.695, 1.724, 24.818], [0.597, 8.77, 20.497], [2.445, 8.123, 25.249], [3.354, -0.304, 16.553], [0.696, 3.196, 23.429], [0.691, 0.474, 23.233], [2.445, 2.874, 25.247], [9.443, 5.679, 25.187], [7.692, 5.724, 23.232], [0.976, 0.038, 19.452], [5.882, 5.597, 19.797], [5.943, 5.681, 25.187], [9.445, 2.87, 25.24], [2.379, 4.115, 21.655], [2.447, 9.561, 23.72], [8.741, 5.745, 15.17], [5.944, 0.432, 25.19], [5.944, 4.311, 23.716], [6.704, 8.561, 17.031], [9.044, 1.683, 21.079], [7.788, 3.27, 21.048], [4.253, 8.957, 20.969], [7.694, 8.448, 23.429], [5.945, 9.561, 23.72], [9.445, 8.119, 25.241], [5.945, 2.873, 25.244], [10.041, 0.576, 16.9], [4.192, 5.722, 23.23], [5.955, 4.19, 21.574], [4.489, 2.386, 17.97], [2.355, 9.393, 21.545], [6.551, 1.672, 20.44], [4.194, 3.196, 23.43], [4.194, 6.973, 24.817], [7.3, 6.978, 19.62], [1.913, 4.638, 17.506], [7.695, 1.725, 24.818], [8.2, 8.05, 18.317], [7.763, 0.06, 20.943], [4.195, 8.446, 23.431], [8.078, 2.344, 13.969], [0.073, 3.583, 17.954], [4.05, 3.149, 21.192], [9.446, 9.561, 23.718], [0.698, 8.447, 23.431], [2.445, 4.31, 23.717], [7.694, 3.197, 23.428], [10.254, 5.29, 18.951], [7.222, 3.967, 19.264], [7.934, -0.399, 19.018], [0.845, 3.164, 19.778], [6.04, 9.583, 21.579], [9.445, 0.429, 25.19], [0.694, 5.722, 23.233], [8.844, 7.711, 14.588], [0.821, 2.76, 14.749], [2.297, 9.159, 14.526], [0.671, 6.684, 17.392], [5.183, 5.814, 17.935], [0.659, 9.266, 16.533], [3.318, 3.163, 12.62], [1.064, 6.739, 15.046], [6.853, 1.908, 18.189], [3.874, 0.265, 14.322], [2.898, 0.896, 18.463], [6.06, 0.537, 14.434], [5.44, 3.685, 13.564], [5.286, 8.001, 14.56], [9.829, 6.0, 11.492], [1.795, 4.731, 13.369], [4.318, 4.433, 15.763], [6.88, 5.156, 15.369], [9.106, 2.157, 17.909], [0.066, 8.91, 14.091], [0.81, 1.463, 21.145], [2.937, 2.192, 14.448], [4.131, 4.405, 19.716], [1.077, 1.887, 17.065], [9.425, 4.391, 21.573], [7.145, 9.036, 14.898], [-0.058, 8.002, 10.066], [10.151, 8.238, 18.828], [4.747, 8.007, 17.816], [1.286, 6.899, 20.507], [7.378, 3.598, 12.362]]}, "notes_on_the_results": {"known_limit": "Where our DFT code holds a lanthanide's 4f shell in the core, it uses pslibrary's PAW files with an added f projector. That projector was set by agreement with VASP, so a repeat in VASP isn't wholly independent. "}, "run_times": ["melt and quench of 2 cells with the learned potential PET-MAD, 64 runs (174 atoms): 2,714 to 5,619 s each on 4 vCPUs (AMD EPYC, Intel Xeon).", "r²SCAN relaxation in our DFT code, 128 runs (174 atoms): 144 to 793 s each on 16 vCPUs (AMD EPYC, Intel Xeon).", "HSE06 single point in our DFT code, 4 runs (174 atoms): 538 to 1,112 s each on 16 vCPUs (AMD EPYC, Intel Xeon)."]}